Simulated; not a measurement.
{"formula": "K2VCl4F2", "space_group": "C2/m", "property": "altermagnetism and spin splitting", "method": {"name": "r²SCAN+U (U = 1 eV on V)", "program": "dft", "known_error": "Its classing of a given order agreed with a second analysis for all 137 antiferromagnets in our tests, so it is as sure as the calculated order and structure."}, "notes": ["The remaining notes are on the crystal's structure and ground state.", "In our tests on five chlorides and bromides, the gap in r²SCAN with a U was up to 1.5 eV too narrow. We have tested no fluoride, whose gap may be several eV too narrow.", "r²SCAN+U can choose the wrong magnetic order, or give one to a crystal that really has none.", "A U can give moments to a compound with one d electron that really has none, as it does the metal SrVO₃, and VO₂, whose ions really pair."], "values": {"is_altermagnet": false, "largest_spin_moment_within_a_sphere_μB": 0.75}, "structure": {"cell": {"a": 10.791, "b": 6.967, "c": 5.384, "beta": 98.48}, "sites": [["K", "4i", 0.3373, 0, 0.6901], ["V", "2a", 0, 0, 0], ["Cl", "8j", 0.1, 0.2426, 0.7973], ["F", "4i", 0.128, 0, 0.2493]], "relaxed_in": "r²SCAN+U (U = 1 eV on V)", "starting_structure": "a calculated one from the Alexandria database"}, "ground_state": {"method": "r²SCAN+U", "program": "dft", "energy_above_hull_meV_per_atom": 14, "magnetic_order": "antiferromagnetic"}, "notes_on_the_results": {"notes": ["In the calculated order, spins are parallel out to 5.38 Å, and opposed in half of the V–V pairs at 6.42 Å and in all at 6.97 Å. The real crystal's pattern can be another.", "It isn't an altermagnet, since a translation takes one spin's atoms to the other's, which makes the two spins' bands the same at every k-point. None of the orders that were searched is one.", "The remaining notes are on the crystal's structure and ground state.", "The crystal lies 14 meV per atom above another structure of this formula, one from our own calculations in space group C2/m too but with its atoms arranged differently."]}}